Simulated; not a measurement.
{"formula": "SbSeBr", "space_group": "Pnma", "property": "Bader charges", "method": {"name": "r²SCAN+rVV10, with Bader's analysis of the density", "program": "our DFT code", "known_error": "In our tests on over 100 crystals, our DFT code's and VASP's mean charges of an element differed by 0.01 e in the median, and by about 0.3 e at most, in perchlorates, where our DFT code's match a calculation with all the electrons."}, "notes": ["A Bader charge is not an oxidation state: in a salt it's usually smaller, and in an alloy it also counts how the atoms share the space.", "Our own script averages the atoms' charges, and gives any maximum of the density on a bond between two like atoms of a non-metal or metalloid to those atoms.", "The values leave out spin–orbit coupling.", "The remaining notes are on the crystal's structure and ground state.", "The gap in r²SCAN+rVV10 is typically 20 to 30% too narrow, by our tests."], "structure": {"cell": {"a": 8.437, "b": 4.013, "c": 10.245}, "sites": [["Sb", "4c", 0.1168, 0.25, 0.1359], ["Se", "4c", 0.3254, 0.25, 0.4544], ["Br", "4c", 0.0207, 0.25, 0.6836]], "relaxed_in": "r²SCAN+rVV10", "starting_structure": "a calculated one from the Materials Project"}, "values": {"mean_charges_e": {"Sb": 1.14, "Se": -0.59, "Br": -0.55}, "mean_basin_volumes_Å3": {"Sb": 23.1, "Se": 29.0, "Br": 34.6}}, "ground_state": {"method": "r²SCAN+rVV10", "program": "our DFT code", "energy_above_hull_meV_per_atom": 0, "magnetic_order": "none"}, "run_times": {"this_property": ["Our DFT code, r²SCAN+rVV10 single point with Bader charges (12 atoms, 120 k-points): 45 s on 4 vCPUs (Intel Xeon)."]}}